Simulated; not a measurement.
{"formula": "Ca2VF8", "space_group": "C2/m", "property": "electric field gradients and quadrupole couplings", "method": {"name": "r²SCAN+U (U = 1 eV on V)", "program": "dft", "known_error": "In our tests on 74 crystals, none a known magnet or with a U, 83 quadrupole couplings lay typically 10% from the measured ones, but small ones can be far off, and in four salts with nearly degenerate d orbitals Fe's Mössbauer splittings were mostly 1.6 to 3 times too large."}, "notes": ["The gradients are for atoms at rest. Vzz is the tensor's principal value of largest size. A coupling is the size of eQVzz/h, for the isotope's tabulated quadrupole moment Q (Stone, IAEA, INDC(NDS)-0833, 2021). A site's number counts its element's sites in the structure's order.", "The gradients are those of the magnetic state, whose order, uneven filling of the orbitals or slight distortion can give a site a gradient or an asymmetry that the structure's symmetry forbids. Where it makes a site's atoms differ, the largest is given. An NQR line leaves out the hyperfine field of that order, which would split it.", "The remaining notes are on the crystal's structure and ground state.", "In our tests on five chlorides and bromides, the gap in r²SCAN with a U was up to 1.5 eV too narrow. We have tested no fluoride, whose gap may be several eV too narrow.", "r²SCAN+U can choose the wrong magnetic order, or give one to a crystal that really has none.", "A U can give moments to a compound with one d electron that really has none, as it does the metal SrVO₃, and VO₂, whose ions really pair."], "caution": "The crystal's structure or ground state is in some doubt; see the notes after the results.", "values": {"sites": {"Ca": {"Vzz_1e21_V_per_m2": 1.83, "asymmetry": 0.21, "isotope": "43Ca", "quadrupole_coupling_size_MHz": 1.81, "highest_NQR_line_MHz": 0.385}, "V": {"Vzz_1e21_V_per_m2": 4.66, "asymmetry": 0.23, "Vzz_axis": "towards a neighbouring F", "isotope": "51V", "quadrupole_coupling_size_MHz": 5.87, "highest_NQR_line_MHz": 1.25}, "F1": {"Vzz_1e21_V_per_m2": 6.29, "asymmetry": 0.2}, "F2": {"Vzz_1e21_V_per_m2": 2.04, "asymmetry": 0.56}, "F3": {"Vzz_1e21_V_per_m2": 8.19, "asymmetry": 0.2}}}, "structure": {"cell": {"a": 9.479, "b": 7.186, "c": 4.497, "beta": 109.93}, "sites": [["Ca", "4i", 0.3414, 0, 0.6389], ["V", "2a", 0, 0, 0], ["F", "4i", 0.1178, 0, 0.7677], ["F", "4i", 0.4075, 0, 0.1899], ["F", "8j", 0.1288, 0.1796, 0.2631]], "relaxed_in": "r²SCAN+U (U = 1 eV on V)", "starting_structure": "a guess, made by putting other elements into another crystal's structure, and relaxing or resizing it with learned potentials"}, "ground_state": {"method": "r²SCAN+U", "program": "dft", "energy_above_hull_meV_per_atom": 0, "magnetic_order": "ferromagnetic", "kind_of_order_is_decided_in_this_method": false}, "notes_on_the_results": {"notes": ["By Löwdin's projections, V's d orbitals hold 2.91 electrons, and dxy + dx²−y² − (dxz + dyz)/2 − dz² is +0.62, with z along the axis of Vzz. These counts move charge from anions to cations, so they compare only between sites with like neighbours, and to about 0.03 electron. A positive imbalance makes Vzz more positive, but uneven p orbitals, which aren't counted, often outweigh it.", "The remaining notes are on the crystal's structure and ground state.", "The magnetic order is undecided, since the lowest states are too close to rank with confidence.", "The electrons with a U may settle in several states, and this is the lowest that a search found in this cell."]}, "run_times": {"this_property": ["r²SCAN+U single point with electric field gradients (11 atoms, 288 k-points, spin-polarised): 18 s on 16 vCPUs (AMD EPYC).", "r²SCAN+U single point (11 atoms, 288 k-points, spin-polarised): 19 s on 16 vCPUs (AMD EPYC).", "Together these used 9.9 vCPU-minutes."]}}